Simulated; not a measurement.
{"formula": "Cu2Sn3", "space_group": "P6_3/mmc", "property": "optical response and colour of a metal", "method": {"name": "r²SCAN", "program": "dft", "known_error": "In our tests on 21 metals, its reflectance near 633 nm missed the measured one by 4 percentage points in the median, but by 19 to 28 in copper, TiN and AuAl₂, and in an earlier test by 38 in VN."}, "notes": ["The spectrum is that of independent particles, without local fields or spin–orbit coupling. The free electrons' damping isn't calculated, but taken as 0.1 eV. The transitions between bands are smeared by 0.1 eV, and their lifetimes, which would smooth peaks and dips, are left out.", "A reflectance is a flat surface's at normal incidence, and the colour is that of its mirror reflection in daylight. They and ε are means over polarisations. The film is free-standing and has that mean ε, and the sunlight is AM1.5G. The sphere is far smaller than the wavelength, and a value for a range is a mean over photon energy. The dip is the lowest clear local minimum from 390 to 750 nm, and its place is only rough.", "r²SCAN puts the filled d bands of Cu too high, so any transitions from them begin too low, in a true metal by some tenths of an eV.", "The lowest plasmon is taken as the first energy at which ε₁ rises through zero with an ε₂ under 2, or under 5 if that zero is sharp. The strongest peak of energy loss can lie far higher. Over 8 eV ε₁ often grazes zero, so the plasmon can be many eV wide, and another zero could have counted. Its energy hasn't been tested against measurement.", "The remaining notes are on the crystal's structure and ground state.", "r²SCAN puts grey tin, the reference for Sn, about 0.1 eV per atom too far below white tin, the metal (against the real difference in Mehl et al., arXiv:2010.07168). So a metal's formation energy can be about 0.1 eV too high for each Sn atom, as our fit to measured intermetallics also finds, with a wide scatter. That changes its energy above the hull only where elemental Sn is a competing phase."], "structure": {"cell": {"a": 4.34, "c": 12.655}, "sites": [["Cu", "4f", "1/3", "2/3", 0.1506], ["Sn", "2b", 0, 0, 0.25], ["Sn", "4f", "1/3", "2/3", 0.5709]], "relaxed_in": "r²SCAN", "starting_structure": "a calculated one from the Alexandria database"}, "values": {"unscreened_plasma_energy_of_free_electrons_eV": 6.87, "least_unscreened_plasma_energy_over_polarisations_eV": 6.75, "polarisation_of_plasmon_and_onset": "none, as they are those of the mean ε", "lowest_plasmon_eV": 13.84, "interband_onset_eV": null, "reflectance_percent": {"450 nm": 71, "550 nm": 78, "633 nm": 81, "650 nm": 81}, "permittivity_at_633_nm": {"ε1": -27, "ε2": 22}, "dip_in_reflectance": {"wavelength_nm": 440, "reflectance_percent": 70}, "interband_ε2": {"0.5 eV": 125, "0.75 eV": 88, "1 eV": 61, "1.25 eV": 38, "1.5 eV": 34, "2 eV": 20, "3 eV": 11, "5 eV": 5.4}, "plasmonic_quality_−ε1/ε2_at_633_nm": 1.3, "colour_CIELAB": {"L*": 91, "a*": 0, "b*": 5, "C*": 5}, "sunlight_absorbed_by_an_opaque_piece_percent": 20, "daylight_through_a_10_nm_film_percent": 18, "width_of_hyperbolic_range_eV": 0.0, "absorption_of_a_small_sphere_in_water_um2_per_um3": {"400 to 700 nm": 10, "700 to 1350 nm": 2.1}, "mean_interband_ε2_from_800_to_2500_nm": 64}, "ground_state": {"method": "r²SCAN", "program": "dft", "energy_above_hull_meV_per_atom": 72, "magnetic_order": "none"}, "notes_on_the_results": {"notes": ["The free electrons' plasma energy is 6.87 eV (6.8 across c and 7.1 along c). With the transitions between bands, the lowest plasmon lies at 13.84 eV, where the mean ε₁ rises through zero and ε₂, with the free electrons' part, is 0.46.", "The mean ε₂ of the transitions between bands is already over 1 at 0.3 eV, the lowest energy that is looked at, so no onset is given. A clear window, in which it stays under 1 just above the plasmon, is looked for only where the plasmon lies under 5 eV.", "At 633 nm, depending on the polarisation, it reflects 82% across c and 78% along c, a contrast of 5 points by the unrounded values.", "The absorption of a small sphere of it in water has no strong, clear peak between 0.5 and 5 eV, but rises to 86 μm² per μm³ by 5 eV. The sphere's plasmon needs ε₁ near −3.5 and a small ε₂."]}, "run_times": {"this_property": ["r²SCAN single point with independent-particle optics (10 atoms, 400 k-points, 142 bands, k·p interpolation between the k-points): 2.2 min on 4 vCPUs (Intel Xeon)."]}}